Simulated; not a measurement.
{"property": "core-level binding energies and their shifts (XPS)", "surface": "hydroxylated rutile SnO₂(110), with 4.7 terminal OH and 4.7 bridging OH per nm²", "species": "What this step leaves on the surface.", "step": "First ligand exchange, on hydroxylated rutile SnO₂(110), with 4.7 terminal OH and 4.7 bridging OH per nm²: Si₂Cl₆ binds at O–H and loses Cl as HCl", "equation": "O–H* + Si₂Cl₆ → O–Si(SiCl₃)Cl₂* + HCl", "notation": "A star marks what is bound to the surface. SiCl₃ is trichlorosilyl.", "molecules": ["Si₂Cl₆, hexachlorodisilane (HCDS)", "HCl, hydrogen chloride"], "structure_from": "r²SCAN+rVV10 in our DFT code relaxed it, after a search with a learned potential. In that functional the step's energy is -0.65 eV, where a negative one is downhill. That doesn't show that the step occurs, and the product may have lower forms.", "series": ["Core levels after a step on several surfaces: Si₂Cl₆ binds at X–H and loses Cl as HCl, changing the surface"], "slab": "The slab was cut from the bulk crystal, with 4 trilayers, of which the lowest 2 are held. Water was split on it, at places that were sought with the learned potential PET-MAD and ranked in r²SCAN+rVV10. Its back has the same ending, which is held too. Here its cell has 108 O, 48 Sn, 23 H, 2 Si and 5 Cl in all, on 1.29 nm², which makes 0.78 of the added species per nm². Binding on this face changes with the number of layers. On the bare slab, split water is bound about 0.1 eV (6%) more weakly than with five or six.", "definition": "A binding energy is the energy that takes one electron out of that atom's core shell, with the other electrons relaxed and the nuclei held, as in the main line of an X-ray photoelectron spectrum (XPS). It counts from the clean face's vacuum level, with the substrate's own lines held where they are on the clean face, as spectra are aligned in practice. A measured spectrum counts from the sample's Fermi level, and so lies several eV lower, so it's the distances between the lines here, the substrate's included, that compare with one. A shift is this line less the other, so that a positive one is a higher binding energy. Its initial-state part is the change in the depth of the shell's Kohn–Sham level without a hole, and its final-state part is the rest, which is negative where the hole is better screened. Satellites, multiplets and vibrations are left out.", "method": "Plane-wave PAW DFT in VASP 6.6.1, in r²SCAN, HSE06 and PBEsol, all on that one structure, with a cutoff of 450 eV, real-space projectors, Gaussian smearing of 0.05 eV, the Γ point, and the Coulomb kernel cut off across the vacuum. The PAW files are O, Sn_d, H, Si_GW and Cl_GW. Each energy is the difference of two self-consistent total energies, with and without the hole (ΔSCF). The hole is spherical and has no spin, and the rest of the core is frozen. The runs have no spin. The electron leaves the slab. Our own classical correction turns the thin slab, with a hole in every cell, into a thick solid with one hole. It treats the hole as a charge in a layered dielectric (after Komsa and Pasquarello, Phys. Rev. Lett. 110, 095505, 2013), whose permittivity is the slab's own answer to a field in r²SCAN. With a hole the bands' fillings are held, with few or no empty bands, so VASP's warnings of too few bands and of their order are expected. The energy is minimised until a step gains under 3 meV, or for at most 16 steps (twice, if those still gain over 30), in PBEsol from the ground state's orbitals, and then in each other functional from the last one's. That aims at the state which grows out of the ground state, though where the hole pulls an empty level down, electrons can drift into it. Charges are Bader's, from critic2, and count the hole's own. They're only a rough guide to a shift, since a hole makes its atom's basin swell, and the border between two atoms of one element moves easily. So a species' gain of Bader electrons overstates what the hole draws from the slab, most of all where its atom is bonded to the surface. A bond here is a distance within about 0.4 Å of the sum of two covalent radii. For H that is 0.3 Å, so a line's fragment may be named without an H that bridges to the surface.", "scale": "The calculation gives only differences, so each functional is made to match one measured line of each element, which no shift depends on: Si 2p3/2 at 107.1 eV in SiH4 gas (our estimate from the 107.3 eV that Ozaki et al., 2016 give for Si 2p, which we take for the doublet's centre); Cl 2p3/2 at 207.39 eV in HCl gas (as given by Beach, 1985); O 1s at 539.9 eV in H2O gas (as given by Ozaki et al., 2016); Sn 3d5/2 at 484.9 eV from the Fermi level in white tin (as given by the X-Ray Data Booklet), with HSE06 made to match r²SCAN on SnMe4 gas instead. ", "known_errors": "Our lab check was on OH, water and small molecules on oxides, half of them on TiO₂. r²SCAN missed 14 measured shifts between two lines of one element in one sample by 0.30 eV on average, or 11% of their mean size (HSE06 by 0.31 eV and PBEsol by 0.29 eV), and by 1.1 at most, and had the right sign in 14 of the 14 of 0.2 eV or more. It missed 4 distances between lines of unlike elements by 0.34 eV on average, or 0.16% (HSE06 by 0.26 eV and PBEsol by 0.53 eV), and by 0.5 at most. That met our own marks. It had no case like this one, with such a species on this sort of substrate, so these values' errors may be larger. The scale of Sn is set in a metallic crystal, and carries over to other materials less well. On such scales r²SCAN's binding energies of gases were off from measurements by -0.1 to +0.1 eV for Sn, -1.2 to -0.3 eV for Ti, -1.1 to -0.3 eV for Cr, +0.3 to +0.4 eV for Fe and +0.2 to +0.9 eV for Co (at most 0.3%), and no other element was tested. A distance between such a line and another element's has that error too, and shifts between like compounds should be surer. On the molecules by which we chose the PAW files, r²SCAN's shifts differed on average from those of all-electron PySCF, whose whole core relaxes, by 0.18 eV for Si (7%; 6 molecules; 0.11 eV in the final-state part alone), 0.09 eV for Cl (3%; 7 molecules; 0.03 eV in the final-state part alone), 0.03 eV for O (2%; 8 molecules; 0.05 eV in the final-state part alone) and 0.03 eV for Sn (1%; 5 molecules; 0.17 eV in the final-state part alone). In tests on a few insulators and semiconductors, a line moved by 0.03 eV on average and 0.16 at most with the holes twice as far apart, at the same coverage (21 holes, in PBEsol); by 0.03 eV on average and 0.10 at most with a thicker slab (9 holes, in PBEsol); by 0.01 eV on average and 0.08 at most with a finer k-mesh (15 holes, in PBEsol); by 0.03 eV on average and 0.13 at most with a cutoff of 600 eV and exact projectors (9 holes, in r²SCAN). Between our thin slabs of one compound, the distance of the substrate's own lines from each other varies by up to about 0.4 eV (0.7 in SrTiO₃). No shift of a surface species from a free molecule was checked against measurements, and such a one also has the error of the face's vacuum level. The lines are for this coverage, and include the field of the species in the other cells. In three PBEsol tests outside metals, a quarter of the coverage moved a line by 0.14 to 0.37 eV, or 14 to 27% of the species' change to the vacuum level. A line also depends on its structure: bonds 0.02 Å shorter moved one molecule's Hf 4f by 0.22 eV.", "substrate": {"about": "Its own lines are of a hole on one atom near the clean slab's middle, which is only 7 Å under its outermost atoms, moved by their initial-state shifts to the mean of that element's atoms there.", "binding_energy_eV": {"Sn 3d5/2": {"r²SCAN": 492.1, "HSE06": 492.29, "PBEsol": 491.76}, "O 1s": {"r²SCAN": 536.0, "HSE06": 536.03, "PBEsol": 535.94}}, "electronic_permittivity_in_the_slab's_middle_in_r²SCAN": 3.9, "change_of_the_vacuum_level_from_the_clean_face's_in_r²SCAN_eV": 0.31}, "lines": [{"line": "Si 2p3/2", "atom": "Si1", "which_is": "Si in Cl5Si2, bonded to 2 Cl and Si, and to O of the surface", "atoms_like_it_with_itself": 1, "bond_lengths_ang": {"Cl": [2.04, 2.07], "Si": [2.33], "surface O": [1.6]}, "height_over_the_clean_face's_outermost_heavy_atom_ang": 1.5, "binding_energy_eV": {"r²SCAN": 107.43, "HSE06": 107.56, "PBEsol": 107.22}, "shifts": [{"from": "free Si2Cl6's Si bonded to 3 Cl and Si", "eV": {"r²SCAN": -1.75, "HSE06": -1.73, "PBEsol": -1.83}, "initial-state_part_in_r²SCAN_eV": -0.92, "final-state_part_in_r²SCAN_eV": -0.83}], "in_r²SCAN": {"bader_charge_without_and_with_the_hole_e": [2.42, 1.68], "species'_gain_of_bader_electrons_with_the_hole": 0.26, "correction_for_the_hole's_images_already_included_eV": 3.44}}, {"line": "Cl 2p3/2", "atom": "Cl2", "which_is": "Cl in Cl5Si2, bonded to Si", "atoms_like_it_with_itself": 5, "bond_lengths_ang": {"Si": [2.04]}, "height_over_the_clean_face's_outermost_heavy_atom_ang": 2.5, "binding_energy_eV": {"r²SCAN": 205.26, "HSE06": 205.28, "PBEsol": 205.13}, "shifts": [{"from": "free Si2Cl6's Cl bonded to Si", "eV": {"r²SCAN": -1.2, "HSE06": -1.19, "PBEsol": -1.29}, "initial-state_part_in_r²SCAN_eV": -0.36, "final-state_part_in_r²SCAN_eV": -0.84}], "in_r²SCAN": {"bader_charge_without_and_with_the_hole_e": [-0.73, 0.02], "species'_gain_of_bader_electrons_with_the_hole": 0.07, "range_of_the_like_atoms'_initial-state_shifts_from_this_one_eV": [-0.26, 0.03], "correction_for_the_hole's_images_already_included_eV": 3.58}}, {"line": "Si 2p3/2", "atom": "Si3", "which_is": "Si in Cl5Si2, bonded to 3 Cl and Si", "atoms_like_it_with_itself": 1, "bond_lengths_ang": {"Cl": [2.03, 2.04, 2.05], "Si": [2.33]}, "height_over_the_clean_face's_outermost_heavy_atom_ang": 3.0, "binding_energy_eV": {"r²SCAN": 107.95, "HSE06": 108.09, "PBEsol": 107.74}, "shifts": [{"from": "free Si2Cl6's Si bonded to 3 Cl and Si", "eV": {"r²SCAN": -1.23, "HSE06": -1.21, "PBEsol": -1.31}, "initial-state_part_in_r²SCAN_eV": -0.43, "final-state_part_in_r²SCAN_eV": -0.8}], "in_r²SCAN": {"bader_charge_without_and_with_the_hole_e": [2.05, 1.36], "species'_gain_of_bader_electrons_with_the_hole": 0.1, "correction_for_the_hole's_images_already_included_eV": 3.6}}, {"line": "O 1s", "atom": "O4", "which_is": "surface O bonded to Sn, and to Si of the species", "atoms_like_it_with_itself": 1, "bond_lengths_ang": {"Sn": [2.03], "species Si": [1.6]}, "hydrogen_bonds": ["accepted from O, 2.05 Å from the H"], "height_over_the_clean_face's_outermost_heavy_atom_ang": 0.0, "binding_energy_eV": {"r²SCAN": 536.3, "HSE06": 536.28, "PBEsol": 536.24}, "shifts": [{"from": "the substrate's own line", "eV": {"r²SCAN": 0.3, "HSE06": 0.25, "PBEsol": 0.3}, "initial-state_part_in_r²SCAN_eV": -0.31, "final-state_part_in_r²SCAN_eV": 0.61}], "in_r²SCAN": {"bader_charge_without_and_with_the_hole_e": [-1.49, -0.87], "correction_for_the_hole's_images_already_included_eV": 3.28}}], "agreement_of_the_functionals": {"shifts_whose_sign_they_agree_on": 4, "shifts_whose_sign_they_disagree_on": 0, "their_mean_span": "0.09 eV, or 8% of the shifts' mean size"}, "clean_face's_top_atoms'_binding_energies_in_r²SCAN_eV": ["O bonded to H and Sn, 0.0 Å deep: 536.67", "O bonded to H and 2 Sn, 0.7 Å deep: 537.29", "O bonded to 3 Sn, 1.8 Å deep: 536.32", "O bonded to 3 Sn, 2.2 Å deep: 536.01", "O bonded to 3 Sn, 3.3 Å deep: 536.24"], "structure": {"about": "In Å, with z along the outward normal. The atoms with lines are numbered, and the rest of the species and the slab's nearest atoms follow.", "cell_ang": [[11.709, 0.0, 0.0], [4.018, 10.997, 0.0], [0.0, 0.0, 30.0]], "atoms": ["Si1 0.00 0.00 0.00", "Cl2 -3.08 1.49 1.06", "Si3 -1.09 1.43 1.48", "O4 -0.30 0.63 -1.44", "Cl -0.81 0.97 3.44", "Cl -0.32 3.30 1.10", "Cl 2.02 0.11 0.44", "Cl -0.52 -1.95 0.28", "Sn -0.08 0.32 -3.43", "H -1.46 2.30 -1.63", "H 2.18 2.04 -0.88", "O -2.12 0.50 -3.61", "O 0.46 2.31 -3.60", "O -1.94 2.99 -2.13", "O -0.64 -1.67 -3.29", "O 1.99 0.18 -3.26", "H -4.01 0.35 -1.73", "O -3.09 -1.01 -1.49", "O 2.39 2.76 -1.49", "H 1.24 4.06 -1.70", "H -3.65 -1.69 -1.09", "O -0.68 -4.39 -2.15", "O 1.94 -2.54 -2.14", "O -4.53 1.11 -2.15"]}, "run_times": ["the ground state of a slab in VASP, in PBEsol and then r²SCAN and then HSE06, with its answer to a field (186 atoms): 6,044 s on 16 vCPUs (AMD EPYC).", "a core hole of a slab in VASP, in PBEsol and then r²SCAN and then HSE06, 4 runs (186 atoms): 3,852 to 5,049 s each on 16 vCPUs (AMD EPYC, Intel Xeon)."]}